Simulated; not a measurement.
{"formula": "Sr5Ga", "space_group": "P4/mmm", "property": "electric field gradients and quadrupole couplings", "method": {"name": "r²SCAN", "program": "dft", "known_error": "These runs use the DFT code's usual PAW data, as the ground state did."}, "notes": ["The gradients are for atoms at rest. Vzz is the tensor's principal value of largest size. A coupling is the size of eQVzz/h, for the isotope's tabulated quadrupole moment Q (Stone, IAEA, INDC(NDS)-0833, 2021). A site's number counts its element's sites in the structure's order.", "The gradients are those of the magnetic state, whose order, uneven filling of the orbitals or slight distortion can give a site a gradient or an asymmetry that the structure's symmetry forbids. Where it makes a site's atoms differ, the largest is given. An NQR line leaves out the hyperfine field of that order, which would split it."], "caution": "Some of these results are doubtful; see the notes after them.", "structure": {"cell": {"a": 3.992, "c": 17.385}, "sites": [["Sr", "1a", 0, 0, 0], ["Sr", "2g", 0, 0, 0.3924], ["Sr", "2h", 0.5, 0.5, 0.194], ["Ga", "1d", 0.5, 0.5, 0.5]], "relaxed_in": "r²SCAN", "starting_structure": "a calculated one from the Alexandria database"}, "values": {"sites": {"Sr1": {"Vzz_1e21_V_per_m2": -2.58, "asymmetry": 0.0, "isotope": "87Sr", "quadrupole_coupling_size_MHz": 19.0, "highest_NQR_line_MHz": 3.17}, "Sr2": {"Vzz_1e21_V_per_m2": -0.23, "asymmetry": 0.0, "isotope": "87Sr", "quadrupole_coupling_size_MHz": 1.71, "highest_NQR_line_MHz": 0.284}, "Sr3": {"Vzz_1e21_V_per_m2": -2.25, "asymmetry": 0.0, "isotope": "87Sr", "quadrupole_coupling_size_MHz": 16.6, "highest_NQR_line_MHz": 2.76}, "Ga": {"Vzz_1e21_V_per_m2": -3.17, "asymmetry": 0.0, "Vzz_axis": "along c", "isotope": "69Ga", "quadrupole_coupling_size_MHz": 13.1, "highest_NQR_line_MHz": 6.55}}}, "ground_state": {"method": "r²SCAN", "program": "dft", "energy_above_hull_meV_per_atom": null, "magnetic_order": "antiferromagnetic"}, "notes_on_the_results": {"notes": ["At Ga, a coarser mesh of k-points changes the gradient by 5%.", "At Sr1, Sr2 and Sr3, a coarser mesh of k-points may change the gradient by up to a quarter, or by 0.04 × 10²¹ V/m² where it is small.", "The remaining notes are on the crystal's structure and ground state.", "DFT often gives a metal weak moments that the real one lacks, so this one's may not be real.", "We don't give the energy above the hull, which is in doubt."]}, "run_times": {"this_property": ["r²SCAN single point with electric field gradients (12 atoms, 338 k-points, spin-polarised): 3.4 min on 4 vCPUs (Intel Xeon).", "r²SCAN single point with electric field gradients on a coarser k-mesh as a check (12 atoms, 162 k-points, spin-polarised): 3.8 min on 4 vCPUs (Intel Xeon).", "Together these used 29 vCPU-minutes."]}}